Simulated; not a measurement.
{"formula": "Sn5TeS4", "space_group": "C2/m", "property": "optical response and colour of a metal", "method": {"name": "r²SCAN+rVV10", "program": "dft", "known_error": "In our tests on 21 metals, its reflectance near 633 nm missed the measured one by 4 percentage points in the median, but by 19 to 28 in copper, TiN and AuAl₂, and in an earlier test by 38 in VN."}, "notes": ["The spectrum is that of independent particles, without local fields or spin–orbit coupling. The free electrons' damping isn't calculated, but taken as 0.1 eV. The transitions between bands are smeared by 0.1 eV, and their lifetimes, which would smooth peaks and dips, are left out.", "A reflectance is a flat surface's at normal incidence, and the colour is that of its mirror reflection in daylight. They and ε are means over polarisations. The film is free-standing and has that mean ε, and the sunlight is AM1.5G. The sphere is far smaller than the wavelength, and a value for a range is a mean over photon energy."], "caution": "Some of these results are doubtful; see the notes after them.", "structure": {"cell": {"a": 13.738, "b": 4.16, "c": 10.277, "beta": 119.19}, "sites": [["Sn", "2a", 0, 0, 0], ["Sn", "4i", 0.2042, 0, 0.813], ["Sn", "4i", 0.3915, 0, 0.6186], ["Te", "2c", 0, 0, 0.5], ["S", "4i", 0.2033, 0, 0.2788], ["S", "4i", 0.4175, 0, 0.1174]], "relaxed_in": "r²SCAN+rVV10", "starting_structure": "a calculated one from the Alexandria database"}, "values": {"unscreened_plasma_energy_of_free_electrons_eV": null, "polarisation_of_plasmon_and_onset": "none, as they are those of the mean ε", "lowest_plasmon_eV": null, "interband_onset_eV": null, "reflectance_percent": {"450 nm": 62, "550 nm": 59, "633 nm": 58, "650 nm": 58}, "permittivity_at_633_nm": {"ε1": 18, "ε2": 36}, "interband_ε2": {"0.5 eV": 10, "0.75 eV": 11, "1 eV": 15, "1.25 eV": 21, "1.5 eV": 25, "2 eV": 36, "3 eV": 20, "5 eV": 5.9}, "colour_CIELAB": {"L*": 81, "a*": 1, "b*": -2, "C*": 2}, "sunlight_absorbed_by_an_opaque_piece_percent": 44, "daylight_through_a_10_nm_film_percent": 12, "width_of_hyperbolic_range_eV": 0.0, "absorption_of_a_small_sphere_in_water_um2_per_um3": {"400 to 700 nm": 8.8, "700 to 1350 nm": 2.1}, "mean_interband_ε2_from_800_to_2500_nm": 17}, "ground_state": {"method": "r²SCAN+rVV10", "program": "dft", "energy_above_hull_meV_per_atom": 90, "magnetic_order": "none"}, "notes_on_the_results": {"notes": ["In this method it is a semimetal, whose few free carriers depend on how the Fermi level is smeared. Their plasma energy comes out about 0.4 eV, which is too rough to count as a value, and the plasmon gets none either.", "Up to 8 eV, the mean ε₂ of the transitions between bands has a local peak of 36 at 2.0 eV. It is already over 1 at 0.3 eV, the lowest energy that is looked at, so no onset is given.", "At 633 nm, depending on the polarisation, the reflectance runs from 57 to 60%, a contrast of 3 points.", "The absorption of a small sphere of it in water has no strong, clear peak between 0.5 and 5 eV, but rises to 88 μm² per μm³ by 5 eV. The sphere's plasmon needs ε₁ near −3.5 and a small ε₂.", "From 2.49 eV to 2.68 eV, ε₁ is negative for one polarisation and positive for another. But to count as hyperbolic it has to be larger in size than ε₂ in both, and no such range is 0.05 eV wide. Within that stretch it comes nearest at 2.60 eV, where ε is −2.1 + 31i along b and 1.9 + 26i at 48° from c.", "The remaining notes are on the crystal's structure and ground state.", "The ground state's bands, in r²SCAN+rVV10, touch or overlap only slightly, and that functional can close a real gap."]}, "run_times": {"this_property": ["r²SCAN+rVV10 single point with independent-particle optics (10 atoms, 120 k-points, 60-point k-mesh for the optics, 126 bands, k·p interpolation between the k-points): 1.7 min on 4 vCPUs (AMD EPYC)."]}}